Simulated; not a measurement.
{"property": "capture of carriers at a defect's level", "host": "crystalline InGaZnO₄, with Ga and Zn ordered in rows", "formula": "InGaZnO4", "space_group": "P2/m", "defect": "Mg on a site of Zn next to a vacancy of In", "symbol": "Mg_Zn–v_In", "level": "(-2/-3)", "lies_on": "site 2 of In's 2 kinds (6 O at a mean 2.19 Å in the crystal)", "series": ["Capture at the levels of Mg_Zn–v_In in crystalline InGaZnO₄, with Ga and Zn ordered in rows", "Capture at the (-2/-3) level of Mg_Zn in crystalline InGaZnO₄, with Ga and Zn ordered in rows, alone and with a neighbouring defect", "Capture at the (-2/-3) level of v_In in crystalline InGaZnO₄, with Ga and Zn ordered in rows, alone and with a neighbouring defect"], "method": "Every value is calculated by DFT, and not measured, in our plane-wave PAW DFT code. Each is under its method's name: the screened hybrid HSE06; DD-r²SCAN, which is r²SCAN with a share of 1/ε∞ = 0.247 of unscreened exact exchange; the middle-range hybrid HISS; or plain r²SCAN, whose gap is too narrow. The cell has 168 sites, on r²SCAN's lattice, with one mean-value k-point and smooth cutoffs centred on 510 eV (HSE06 and HISS) and 540 eV (DD-r²SCAN and r²SCAN). Each charge's start came from a search of many sites, shapes and spins in r²SCAN and HSE06, on an earlier build. HSE06 relaxed those starts. To find two states that a downhill path joins, one charge's structure is then given the other charge and relaxed. Each method relaxed both states at those spins, and followed each along the line through the minima, with closed shells kept unpolarised. Lower electronic states were searched for at both minima's structures, and not at the other points. The points take a looser SCF tolerance than the default, which moved a test's energy by under 0.2 meV. Where the carrier leaves its orbital on the defect, the difference of the two curves is extended as a straight line. Levels have Kumagai and Oba's correction (Phys. Rev. B 89, 195205), and count from that method's own band edges. The ions beyond the cell are added, as a second vibration that a point charge displaces, to the relaxation energies, Huang–Rhys factors, light, barriers and cross-sections. Cross-sections follow Alkauskas, Yan and Van de Walle (Phys. Rev. B 90, 075202), on each method's anharmonic curves. All take HSE06's electron–phonon coupling with the bands within 26 meV of the edge, uncorrected for the cell's charge, and a point charge's Sommerfeld factor at HSE06's harmonic mean mass. That analysis is by our own code. There is no spin–orbit coupling, dispersion term, vibrational entropy or narrowing of the gap by vibrations.", "lab_check": {"result": "This kind missed most of the marks that were set before it was compared with measurements. Only its levels passed. The figures are HSE06's, mostly for Si, Ge and GaN, and no gate oxide or silicon nitride was checked.", "levels": "Passed in HSE06 and DD-r²SCAN, and missed in the other two. 55 of 57 were found, and missed by 0.13 eV on average (10% of the gap), and by up to 0.67. DD-r²SCAN's missed by 0.13, HISS's by 0.18 and r²SCAN's by 0.28. Differences within a host missed by 0.14 eV, which is 90% of their mean size, though those over 0.2 eV had the right sign in 93% of pairs. The only three in oxides (Ga₂O₃ and ZnO) were all about 0.4 eV too shallow (34 to 71% of their depth). HSE06's gaps of GaN and AlN are 8% too narrow, and the other hybrids' 5 to 16% too wide. Oxides' gaps may be further off.", "relaxation_energies": "Missed. 20 were too large by 0.17 eV on average (53% of the measured mean), as an offset and not a factor, and the other hybrids' were larger still. In GaN about 0.07 eV of that comes from how the measured ones are defined. Changes within a host were good to 28%, and those over 0.1 eV had the right sign in 96% of pairs. Ten phonon energies were 37% too low, largely as they leave out the ions beyond the cell.", "light": "Missed. All 16 energies were too low, by 0.45 eV on average (17%; DD-r²SCAN's missed by 12% and HISS's by 11%) and by up to 1.3 in ZnO, though changes over 0.2 eV within a host all had the right sign. Ten widths in GaN were within 11% on average, but their order was unreliable.", "cross_sections": "Missed badly. 30 of 44 got a value. The 16 that release under three times their relaxation energy were off by a median factor of 10, and by up to 10⁵. The other 14 were off by a median factor of about 6,000, and by up to 10¹⁰ or more, nearly all too low, as were all 7 at attractive centres.", "barriers": "Missed. The cross-sections' own had a value for only 11, which missed by 0.02 eV on average, or as much as their size. Of the 16 classical barriers on the curves, 8 were under 0.1 eV, and the rest were 0.12 to 2.3 eV. So a high barrier or a small cross-section here doesn't show that the real capture is slow."}, "known_error": "A random sample, of 69 levels of 25 defects, was repeated in HSE06 in a cell about twice as large, at one k-point. In gaps over 2 eV the levels moved by 0.3% of the gap on average, the relaxation energies by 1.5% of their mean and the barriers by 5% of theirs. In narrower gaps those were 1.3%, 7% and 27%, the last mostly in a few cases. Cross-sections typically moved under twofold, but at worst by over 10⁵ (in Ge). By the later, fuller set of those repeats, about one in nine distances between the minima, and one in seven Huang–Rhys factors, moved by 10% or more. Searching 26 crossings in all coordinates changed their barriers by about 20% of their mean, and lowered 5 by over 0.1 eV. In a small cell, VASP's HSE06 repeated 172 sums of the two relaxation energies to 0.3% of their mean in the wider gaps, and to 0.5% in the narrower. In one more it ended in another electronic state, and was 55% higher. A barrier that rests on an extended curve is rough. Searching 61 defects again, with three times the random moves, found a lower state at 7 of their 183 stable charges (4%).", "definitions": "Q is the mass-weighted distance along the straight line from the higher charge's minimum (x = 0) to the lower's (x = 1). A charge's relaxation energy is its energy at the other's structure above its own minimum. Its phonon energy is from the cell's curvature along Q about that minimum, and its Huang–Rhys factor counts the phonons in its relaxation. A barrier on the curves is the least classical energy at which the two states meet, with the carrier at its band's edge. Tunnelling or a crossing off the line can make a real activation energy far lower, and a repulsive centre's field adds to it. Marcus's is (released − λ)²/4λ, for the mean relaxation energy λ, where the two are within twofold. A capture is inverted if it releases more than the final charge's relaxation energy. Light's energies are vertical ones, between the level and that band's edge. They're given where they lie in the gap and both charges keep the carrier on the defect, and don't show that it glows. A width is at half height, for a Gaussian. It takes one vibration along the line for all those in the cell, and so is narrower than they would give wherever soft and stiff ones both take part. A cross-section is for direct capture by many phonons alone, into one final structure, and is the coefficient over √(3kT/m), with the density-of-states mass. It leaves out capture through excited or hydrogen-like states, other vibrations, Auger capture and light, so a real one can be far larger. The carrier is taken to be in its band, though many oxides trap holes by themselves. A host's atom between the sites, with an empty site beside it, has sometimes just swung aside by about 1 Å, with its bonds whole. A small v is a vacancy.", "notes_with_values_in_HSE06_unless_they_name_another_method": ["Some of these results are doubtful; see the notes after them."], "band_gap_eV": {"HSE06": 3.02, "DD-r²SCAN": 4.08, "HISS": 4.04, "r²SCAN": 1.79}, "level_above_valence_band_eV": {"HSE06": 1.54, "DD-r²SCAN": 2.17, "HISS": 2.13, "r²SCAN": 0.66}, "distance_between_the_minima_u½Å": {"HSE06": 2.91, "DD-r²SCAN": 2.98, "HISS": 3.06, "r²SCAN": 1.18}, "longest_move_of_an_atom_Å": {"HSE06": 0.16, "DD-r²SCAN": 0.17, "HISS": 0.17, "r²SCAN": 0.07}, "part_of_each_relaxation_energy_from_ions_beyond_the_cell_eV": 0.26, "states": [{"charge": -2, "net_spin_μB": 1, "structure_in_HSE06": "One Mg lies on a 5-fold site of Zn, with 5 O at 1.96 to 2.11 Å. A 6-fold site of In is empty, 3.72 Å from the Mg.", "relaxation_is_a_rough_one_from_an_extended_curve_in": "r²SCAN", "relaxation_energy_eV": {"HSE06": 0.95, "DD-r²SCAN": 1.24, "HISS": 1.33, "r²SCAN": 0.36}, "phonon_energy_meV": {"HSE06": 29, "DD-r²SCAN": 29, "HISS": 30, "r²SCAN": 25}, "Huang_Rhys_factor": {"HSE06": 28.0, "DD-r²SCAN": 37.0, "HISS": 40.0, "r²SCAN": 7.5}}, {"charge": -3, "net_spin_μB": 0, "structure_in_HSE06": "One Mg lies on a 5-fold site of Zn, with 5 O at 1.90 to 2.25 Å. A 6-fold site of In is empty, 3.61 Å from the Mg.", "relaxation_energy_eV": {"HSE06": 1.27, "DD-r²SCAN": 1.34, "HISS": 1.41, "r²SCAN": 0.43}, "phonon_energy_meV": {"HSE06": 34, "DD-r²SCAN": 34, "HISS": 34, "r²SCAN": 32}, "Huang_Rhys_factor": {"HSE06": 34.0, "DD-r²SCAN": 35.0, "HISS": 37.0, "r²SCAN": 9.0}}], "electron_capture": {"reaction": "Mg_Zn–v_In(-2) + e⁻ → Mg_Zn–v_In(-3)", "centre": "repulsive", "energy_released_eV": {"HSE06": 1.48, "DD-r²SCAN": 1.91, "HISS": 1.91, "r²SCAN": 1.13}, "barrier_on_the_curves_eV": {"HSE06": 0.01, "DD-r²SCAN": 0.06, "HISS": 0.04}, "Marcus's_barrier_eV": {"HSE06": 0.03, "DD-r²SCAN": 0.07, "HISS": 0.05, "r²SCAN": 0.35}, "emitted_light_eV": {"HSE06": 0.21, "DD-r²SCAN": 0.57, "HISS": 0.5, "r²SCAN": 0.7}, "its_width_at_0_K_eV": {"r²SCAN": 0.38}, "absorbed_light_that_frees_the_carrier_eV": {"HSE06": 2.43, "DD-r²SCAN": 3.15, "HISS": 3.24}, "no_cross_section": "No usable electron–phonon coupling was obtained."}, "hole_capture": {"reaction": "Mg_Zn–v_In(-3) + h⁺ → Mg_Zn–v_In(-2)", "centre": "attractive", "energy_released_eV": {"HSE06": 1.54, "DD-r²SCAN": 2.17, "HISS": 2.13, "r²SCAN": 0.66}, "barrier_rests_on_an_extended_curve_in": "HSE06, DD-r²SCAN, HISS and r²SCAN", "barrier_on_the_curves_eV": {"HSE06": 0.06, "r²SCAN": 0.07}, "Marcus's_barrier_eV": {"HSE06": 0.04, "DD-r²SCAN": 0.15, "HISS": 0.11, "r²SCAN": 0.04}, "emitted_light_eV": {"HSE06": 0.59, "DD-r²SCAN": 0.93, "HISS": 0.8}, "its_width_at_0_K_eV": {"DD-r²SCAN": 0.5, "HISS": 0.53}, "absorbed_light_that_frees_the_carrier_eV": {"HSE06": 2.81, "DD-r²SCAN": 3.51, "HISS": 3.55, "r²SCAN": 1.09}, "doubts_on_the_cross_section": "The coupling along the line is very weak, as it is where symmetry forbids it, so other vibrations, or a band just past the edge, may carry the capture. An attractive centre often captures much faster through its hydrogen-like states.", "direct_multiphonon_cross_section_at_300_K_cm²": {"HSE06": 6.3e-15, "DD-r²SCAN": 1.1e-16, "HISS": 7e-16, "r²SCAN": 1.7e-15}, "its_range_among_the_hybrids_in_decades": 1.8, "in_HSE06": {"coupling_eV_per_u½Å": 0.004, "coupling_taken_at": "Mg_Zn–v_In(-2)", "Sommerfeld_factor_at_300_K": 53.0, "coefficient_at_300_K_cm³_per_s": 5.2e-08, "cross_section_cm²": {"150 K": 8.7e-15, "450 K": 5.6e-15}, "its_activation_energy_near_300_K_eV": -0.01}}, "agreement_between_methods": {"the_level_lies": {"in the gap's upper half": "HSE06, DD-r²SCAN and HISS", "in the gap's lower half": "r²SCAN"}, "the_lower_barrier_on_the_curves_is": {"neither, within 0.05 eV or both too high": "HSE06", "the electron's": "DD-r²SCAN and HISS", "the hole's": "r²SCAN"}, "the_electron's_capture_is": {"inverted": "HSE06, DD-r²SCAN, HISS and r²SCAN"}, "the_hole's_capture_is": {"inverted": "HSE06, DD-r²SCAN, HISS and r²SCAN"}, "range_of_λ_among_the_hybrids_as_percent_of_its_mean": 21}, "atoms_in_HSE06": {"orbital_that_takes_the_carrier": "By Löwdin's projections at x = 0.5 and one k-point, which can make like atoms differ, it has 82% on O4 (mostly p), and 1% on the half of the atoms that is furthest from the defect.", "bonds_and_near_distances_that_change_most_Å_from_-2_to_-3": ["In1–O4 2.235 → 2.053", "In2–O4 2.235 → 2.053", "O5–Mg1 2.109 → 2.249", "O4–Mg1 2.031 → 1.902", "O4–O10 3.710 → 3.804", "O4–O9 3.696 → 3.782", "O7–O8 3.632 → 3.711", "Zn1–O11 2.324 → 2.396", "Ga1–O3 2.161 → 2.093"], "shortest_distances_between_a_vacancy's_neighbours_Å": ["O–O 3.14 → 3.15 (2.86 in the perfect crystal)", "O–O 3.15 → 3.16 (2.86 in the perfect crystal)", "O–O 3.15 → 3.20 (2.86 in the perfect crystal)", "O–O 3.16 → 3.20 (2.86 in the perfect crystal)", "O–O 3.24 → 3.29 (2.95 in the perfect crystal)", "O–O 3.25 → 3.29 (2.95 in the perfect crystal)"], "columns": "atom | place at x = 0, in Å from the defect's middle | move to x = 1, in Å | moments at x = 0 and 1, in μB | Bader charges likewise", "nearest_atoms": ["Mg1 | 0.82 0.47 1.60 | 0.04 0.02 -0.16 | 0.01 0.00 | 1.74 1.74", "O1 | 0.91 2.42 1.79 | 0.00 0.03 0.04 | 0.01 0.00 | -1.42 -1.42", "O2 | -0.89 -0.51 1.67 | 0.01 0.01 0.02 | 0.01 0.00 | -1.42 -1.41", "O3 | 2.56 -0.42 1.80 | 0.03 -0.01 0.04 | 0.01 0.00 | -1.42 -1.42", "O4 | 1.01 0.58 -0.42 | 0.07 0.04 -0.02 | 0.88 0.00 | -0.79 -1.39", "O5 | 0.92 0.53 3.71 | 0.01 0.01 -0.01 | 0.00 0.00 | -1.40 -1.39", "O6 | -2.68 -1.54 -2.70 | -0.01 0.00 0.00 | 0.00 0.00 | -1.29 -1.30", "O7 | -0.78 1.64 -2.78 | -0.01 0.04 -0.02 | 0.01 0.00 | -1.31 -1.32", "O8 | 1.04 -1.50 -2.80 | 0.04 -0.02 -0.02 | 0.01 0.00 | -1.32 -1.32", "O9 | -0.83 -2.62 -0.39 | -0.01 -0.01 0.00 | 0.00 0.00 | -1.32 -1.32", "O10 | -2.69 0.59 -0.38 | -0.02 0.00 0.01 | 0.00 0.00 | -1.32 -1.32", "Ga1 | 2.56 -0.44 3.96 | 0.00 0.00 -0.03 | 0.00 0.00 | 1.98 1.98", "In1 | 0.81 2.41 -1.68 | 0.01 -0.10 0.10 | 0.01 0.00 | 1.98 1.97", "In2 | 2.50 -0.51 -1.69 | -0.09 0.06 0.10 | 0.01 0.00 | 1.98 1.97", "Zn1 | 0.84 4.30 -4.58 | 0.01 -0.03 0.06 | 0.00 0.00 | 1.35 1.35", "O11 | 0.76 4.26 -6.90 | 0.01 0.00 -0.02 | 0.00 0.00 | -1.34 -1.35"]}, "curves_in_HSE06": {"columns": "x | Q in u½Å | the cell's energy in eV above its own minimum, of Mg_Zn–v_In(-2) | of Mg_Zn–v_In(-3). Brackets mark a point that the curve leaves out, as one charge's electrons are changing their state there or before it, and a dash one that wasn't obtained.", "points": ["-1.87 | -5.42 | 2.593 | (6.376)", "-1.35 | -3.92 | 1.389 | 4.655", "-0.87 | -2.51 | 0.589 | 3.145", "-0.41 | -1.18 | 0.134 | 1.900", "0.00 | 0.00 | 0.000 | 1.011", "0.25 | 0.73 | 0.053 | 0.588", "0.50 | 1.45 | 0.212 | 0.270", "0.75 | 2.18 | 0.469 | 0.070", "1.00 | 2.91 | (0.687) | 0.000", "1.36 | 3.94 | (0.878) | 0.156", "1.69 | 4.92 | (1.335) | 0.620", "2.02 | 5.87 | – | 1.422", "2.35 | 6.83 | – | 2.626"]}, "host_crystal": {"primitive_cell_Å": ["6.6346 0.0248 0.0275", "-1.6479 2.8543 0.0000", "1.6985 0.9806 8.6074"], "supercell_matrix": [[-2, -3, 1], [0, 3, -1], [-1, -3, -1]], "nearest_image_Å": 13.2, "means_over_directions_in_r²SCAN": {"optical_permittivity": 4.05, "static_permittivity": 11.9, "mean_longitudinal_optical_phonon_meV": 70}, "masses_of_one_band_and_valley_in_HSE06": {"electron": {"density_of_states": 0.25, "harmonic_mean": 0.25}, "hole": {"density_of_states": 2.1, "harmonic_mean": 1.7}}}, "notes_on_the_results": {"notes_with_values_in_HSE06_unless_they_name_another_method": ["The search for starts, in HSE06 or r²SCAN, met a state well under its own lowest Mg_Zn–v_In(-2), at this charge or another, in which the host had rearranged further or another defect had formed. That state wasn't taken as a start.", "The search for starts, in HSE06 or r²SCAN, met a state a little under its own lowest Mg_Zn–v_In(-3), at this charge or another, in which the host had rearranged further or another defect had formed. That state wasn't taken as a start.", "In the search for starts this pair at -3 lay above its separated parts at every Fermi level, so there it isn't bound, and would last only while they can't move.", "When the lowest Mg_Zn–v_In(-3) was given a hole, it relaxed to a state 0.08 eV above the lowest Mg_Zn–v_In(-2).", "In HSE06 the carrier changes its orbital on the defect between the minima. The curves keep to one orbital, so barriers beyond that change are less sure."]}, "run_times": ["HSE06 relaxation and search for lower electronic states in our DFT code, 4 runs (167 atoms): 24 to 47 s each on one H100.", "HSE06 in our DFT code: both charges' relaxations, the points of both curves, and the searches for lower electronic states (167 atoms): 252 s on one H100.", "HSE06 relaxation of the perfect supercell, and band edges in the primitive cell, in our DFT code (168 atoms): 20 s on one H200.", "HSE06 electron–phonon couplings with the band edges in our DFT code (167 atoms): 166 s on one H100.", "DD-r²SCAN in our DFT code: both charges' relaxations, the points of both curves, and the searches for lower electronic states (167 atoms): 342 s on one H100.", "DD-r²SCAN relaxation of the perfect supercell, and band edges in the primitive cell, in our DFT code (168 atoms): 27 s on one H200.", "HISS in our DFT code: both charges' relaxations, the points of both curves, and the searches for lower electronic states (167 atoms): 289 s on one H100.", "HISS relaxation of the perfect supercell, and band edges in the primitive cell, in our DFT code (168 atoms): 41 s on one H200.", "r²SCAN in our DFT code: both charges' relaxations, the points of both curves, and the searches for lower electronic states (167 atoms): 1,141 s on 32 vCPUs (AMD EPYC 9755).", "r²SCAN relaxation of the perfect supercell, and band edges in the primitive cell, in our DFT code (168 atoms): 18 s on 32 vCPUs (AMD EPYC)."]}